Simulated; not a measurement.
{"formula": "Mn2TeO6", "space_group": "P4_2/mnm", "property": "band gap and magnetic moments under pressure", "method": {"name": "r²SCAN+U (U = 1.7 eV on Mn), from cells of slightly less and more volume with the shape and atoms relaxed, at 0 K", "program": "dft", "known_error": "In our tests of r²SCAN on nine mostly stiff crystals without moments, the gap's dE/d ln V was on average 1.0 eV from the measured one and its dE/dP 7 meV per GPa, though a soft crystal's error per GPa can be many times that, and those tests say nothing of a magnet's slopes."}, "notes": ["The slopes leave out spin–orbit coupling, which can change them.", "The remaining notes are on the crystal's structure and ground state.", "In our tests on oxides, the gap in r²SCAN with a U missed measured ones by 0.5 eV on average, and was about as often too wide as too narrow.", "r²SCAN+U can choose the wrong magnetic order, or give one to a crystal that really has none."], "structure": {"cell": {"a": 4.718, "c": 8.861}, "sites": [["Mn", "4e", 0, 0, 0.3349], ["Te", "2a", 0, 0, 0], ["O", "4f", 0.2996, 0.2996, 0], ["O", "8j", 0.3147, 0.3147, 0.3348]], "relaxed_in": "r²SCAN+U (U = 1.7 eV on Mn)", "starting_structure": "a calculated one from the Materials Project"}, "values": {"gap_slope_with_pressure_meV_per_GPa": -19.7, "gap_slope_with_log_volume_eV": 3.34, "least_direct_gap_slope_with_log_volume_eV": 3.47, "log_moment_slope_with_log_volume": 0.22, "hydrostatic_bulk_modulus_GPa": 170}, "ground_state": {"method": "r²SCAN+U", "program": "dft", "energy_above_hull_meV_per_atom": 0, "band_gap_eV": 1.07, "band_gap_with_spin_orbit_eV": 1.06, "magnetic_order": "antiferromagnetic"}, "notes_on_the_results": {"notes": ["With 2% less and more volume (steps of 0.02 in ln V), and the shape and atoms relaxed, in the same magnetic order, the pressure changes by +3.58 and −3.21 GPa, which is a bulk modulus of 170 GPa. Each 1% of volume changes a by 0.43% and c by 0.14%.", "The r²SCAN+U gap changes by −68 meV when squeezed and by +65 meV when stretched, so dE/d ln V is 3.34 eV and dE/dP is −19.7 meV per GPa.", "The least direct gap changes by −71 meV when squeezed and by +67 meV when stretched, so its dE/d ln V is 3.47 eV and its dE/dP is −20.4 meV per GPa.", "The integral of the spin density's size, which is 0.93 μB per atom, changes by −0.43% when squeezed and by +0.44% when stretched, so d ln m/d ln V is 0.22."]}, "run_times": {"this_property": ["r²SCAN+U relaxation in a fixed cell, 5 runs (18 atoms, 192 k-points, spin-polarised): from 16 s (4 steps) to 46 s (3 steps) on 16 vCPUs, summing to 2.0 min.", "r²SCAN+U single point with band energies, 3 runs (18 atoms, 192 k-points, bands at 35 k-points, spin-polarised): 25 to 33 s each on 16 vCPUs (Intel Xeon), summing to 84 s.", "Together these used 55 vCPU-minutes."]}}